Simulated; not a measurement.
{"formula": "Cr2NiRu", "space_group": "I4/mmm", "property": "Bader charges", "method": {"name": "r²SCAN, with Bader's analysis of the density", "program": "our DFT code", "known_error": "In our tests on over 100 crystals, our DFT code's and VASP's mean charges of an element differed by 0.01 e in the median, and by about 0.3 e at most, in perchlorates, where our DFT code's match a calculation with all the electrons."}, "notes": ["A Bader charge is not an oxidation state: in a salt it's usually smaller, and in an alloy it also counts how the atoms share the space.", "Our own script averages the atoms' charges, and gives any maximum of the density on a bond between two like atoms of a non-metal or metalloid to those atoms.", "Electrons between the atoms, as in an electride, count as an atom's unless the density has a maximum there.", "The remaining notes are on the crystal's structure and ground state.", "r²SCAN puts the magnetic metals Cr, Fe and Co too low in energy beside many of their compounds, so one that has been made can seem unstable, most of all where that element is among its competing phases.", "r²SCAN can give a metal moments that are too large, or that the real one lacks, and can choose the wrong order.", "r²SCAN's large moments on Cr made several metals' volumes over 5% too large in our tests."], "values": {"mean_charges_e": {"Cr": 0.67, "Ni": -0.49, "Ru": -0.85}, "mean_basin_volumes_Å3": {"Cr": 10.4, "Ni": 12.4, "Ru": 16.8}}, "structure": {"cell": {"a": 3.716, "c": 7.218}, "sites": [["Cr", "4d", 0, 0.5, 0.25], ["Ni", "2a", 0, 0, 0], ["Ru", "2b", 0, 0, 0.5]], "relaxed_in": "r²SCAN", "starting_structure": "a calculated one from the Alexandria database"}, "ground_state": {"method": "r²SCAN", "program": "our DFT code", "energy_above_hull_meV_per_atom": 83, "magnetic_order": "antiferromagnetic"}, "run_times": {"this_property": ["Our DFT code, r²SCAN single point with Bader charges (8 atoms, 968 k-points, spin-polarised): 30 s on 4 vCPUs (AMD EPYC)."]}}